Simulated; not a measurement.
{"formula": "CsYbCl3", "space_group": "Pm-3m", "property": "electric field gradients and quadrupole couplings", "method": {"name": "r²SCAN+rVV10", "program": "dft", "known_error": "In our tests on 74 crystals, 83 quadrupole couplings of various elements lay typically 10% from the measured ones, and within 25% four times in five, though small ones can be far off."}, "notes": ["The gradients are for atoms at rest. Vzz is the tensor's principal value of largest size. A coupling is the size of eQVzz/h, for the isotope's tabulated quadrupole moment Q (Stone, IAEA, INDC(NDS)-0833, 2021).", "Spin–orbit coupling is left out, which can move the gradients at and beside Yb. In our tests it moved some heavy elements' by next to nothing, and Bi's in Bi₂Se₃ by over half.", "The remaining notes are on the crystal's structure and ground state.", "r²SCAN binds trivalent Yb too weakly, by about 0.6 eV for each Yb atom beyond its usual error, and divalent YbCl₂ by 0.4, in our tests against measurement.", "r²SCAN puts ytterbium's filled 4f states too high, so the real gap may be much wider than r²SCAN's.", "With spin–orbit coupling a gap in r²SCAN+rVV10 is usually too narrow, so it needn't be nearer the real one than the gap without."], "structure": {"cell": {"a": 5.361}, "sites": [["Cs", "1a", 0, 0, 0], ["Yb", "1b", 0.5, 0.5, 0.5], ["Cl", "3c", 0, 0.5, 0.5]], "relaxed_in": "r²SCAN+rVV10", "starting_structure": "a calculated one from the Materials Project"}, "values": {"sites": {"Cs": {"Vzz_1e21_V_per_m2": 0.0}, "Yb": {"Vzz_1e21_V_per_m2": 0.0}, "Cl": {"Vzz_1e21_V_per_m2": 3.12, "asymmetry": 0.0, "Vzz_axis": "along ⟨100⟩ (towards a neighbouring Yb)", "isotope": "35Cl", "quadrupole_coupling_size_MHz": 6.16, "highest_NQR_line_MHz": 3.08}}}, "ground_state": {"method": "r²SCAN+rVV10", "program": "dft", "energy_above_hull_meV_per_atom": 0, "magnetic_order": "none"}, "notes_on_the_results": {"notes": ["Among the atoms of Cl, Vzz lies along 3 different directions.", "By Löwdin's projections, Cl's p orbital along the axis of Vzz holds 1.79 electrons, and the two across it 1.82 each on average. These counts move charge from anions to cations, so they compare only between sites with like neighbours, and to about 0.03 electron. In our tests an imbalance of under 0.2 electron followed the gradient poorly."]}, "run_times": {"this_property": ["r²SCAN+rVV10 single point with electric field gradients (5 atoms, 256 k-points): 5 s on 4 vCPUs (AMD EPYC).", "r²SCAN+rVV10 single point (5 atoms, 256 k-points): 8 s on 4 vCPUs (AMD EPYC).", "Together these used 52 vCPU-seconds."]}}